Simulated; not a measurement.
{"what": "The passage of one In atom through monolayer 1H-MoTe₂ with O in place of one Te of the upper face.", "series": ["Metals through monolayer 1H-MoTe₂ with O in place of one Te of the upper face (the metal changes)", "In through openings in monolayer 1H-MoTe₂ (the opening changes)", "In through sheets with O in place of one chalcogen of the upper face (the sheet changes)"], "method": "Plane-wave PAW DFT in our DFT code, with a smooth cutoff about 540 eV, Gaussian smearing of 0.01 eV, a dipole correction and a search for lower electronic states at each minimum and top. Structures, and every value that names no other method, are from r²SCAN+rVV10 on Γ alone, at its own lattice constant. The values of HSE06+rVV10, rev-vdW-DF2, RPBE are single points at those structures, and not their own minima or saddles. HSE06's rVV10 has our DFT code's own fitted damping. RPBE has no dispersion. Each value under energies includes the change that r²SCAN+rVV10 gave on a Γ-centred 3×3 k-mesh. The periodic cell is neutral, with one guest, and the sheet free-standing, with no substrate, metal film or field. Energies are static, with no zero-point or thermal terms, and with collinear spin and no spin–orbit coupling.", "search": "The learned potential PET-MAD-S 1.6 proposed the structures: it dropped the atom on up to ten spots of each face (or of one, where they're alike) and put it at 16 random places in the sheet, all within 2.6 Å of the defect's middle, and relaxed 14 ways through, of which 2 had their minima relaxed in DFT. The minima and tops given here were then relaxed in r²SCAN+rVV10, with every atom free and the cell fixed, the tops by a climbing elastic band. The atom was also dropped into the widest channel in r²SCAN+rVV10 itself. The path is the lowest over all those hops, which may be joined through copies by symmetry. Hops that looked far lower than the highest weren't climbed. No path was tried on which the atom stays behind in place of one of the sheet's, so a lower route may exist.", "lab_check": "The barriers are unchecked, as we found no measured one for a metal's passage through a known opening. Against related measurements, mostly on supported sheets or bulk crystals, r²SCAN+rVV10 missed two of our marks. Taking a top under the free atom's energy plus 0.3 eV as passable, it gave 4 of 5 reported outcomes (3 of them inferred with DFT's help), but not the only one that was blocked, Au at bilayer silica. For K on graphene it gave a binding 46% (0.46 eV) stronger, and a height just over 7% lower, than those on graphite, against marks of 25% and 7%. It met our marks on 6 bond lengths in graphene's holes (1.2% off on average; 4 are EXAFS fits of N-doped carbon powders) and on adatoms' sites and magnetism (5 of 6 right, but not Co's site).", "known_errors": "The search can miss a lower path or minimum. A second one, with other random starts and twice the effort, moved 5 of 58 random cases' barriers by over 0.1 eV: one down by 0.4 eV (53%), and four up by 8 to 14%. Another learned potential led DFT to a barrier over 0.1 eV lower in 2 of 27 (by 4 to 5%), and to such a deeper minimum in 1 of 28 (by 7% of its binding). Cells about twice as large moved 10 barriers by 0.05 eV on average (1.5% of their mean, but 45% of the smallest), and their binding energies by up to 7%, though the cases that depend most on the k-mesh weren't among them. In 4 cases VASP, on the same structures, differed by up to 0.02 eV in the barrier (at most 8%) and up to 0.13 eV in the binding energy (29% of that one).", "definitions": "A minimum counts if the guest has pulled none of the sheet's atoms from its place and lies within 3.4 Å of the defect's axis, or else only where no other was found. A landing is the lowest such one that an atom dropped from that side relaxed into, which can lie within the sheet, or at which the proposed paths stopped at over 2.3 Å from the middle on that side, if the way from there has the same top. A barrier is the path's top over that landing, so it leaves out the energy to get away again afterwards. The binding energy is the free atom's and the empty sheet's, less that of the deepest minimum that counts, which needn't lie on the path. A height is over the sheet's middle plane, as that lies about the atom. The solid metal is tetragonal In.", "empty_sheet": {"cell": "Mo21O1Te41", "unstrained_lattice_constant_A": 3.54, "faces_are_alike": false, "widest_straight_channel_radius_to_the_nuclei_A": 1.92, "cell_moment_muB": {"r²SCAN+rVV10": 0.0, "HSE06+rVV10": 0.0, "rev-vdW-DF2": 0.0, "RPBE": 0.0}, "highest_filled_and_lowest_empty_level_from_the_upper_vacuum_eV": {"r²SCAN+rVV10": [-5.13, -4.0], "HSE06+rVV10": [-5.37, -3.89]}, "about": "This is the lowest form that was found from starts near the plain cut. One whose atoms have hopped to other sites could be lower.", "largest_move_as_the_opening_relaxed_A": 0.35}, "free_atom_moment_muB": {"r²SCAN+rVV10": 1.0, "HSE06+rVV10": 1.0, "rev-vdW-DF2": 1.0, "RPBE": 1.0}, "energies": {"barrier_from_above_eV": {"r²SCAN+rVV10": 3.42, "HSE06+rVV10": 3.35, "rev-vdW-DF2": 3.52, "RPBE": 3.4}, "barrier_from_below_eV": {"r²SCAN+rVV10": 2.82, "HSE06+rVV10": 2.76, "rev-vdW-DF2": 2.98, "RPBE": 3.09}, "binding_energy_eV": {"r²SCAN+rVV10": 2.08, "HSE06+rVV10": 2.37, "rev-vdW-DF2": 1.83, "RPBE": 1.08}, "top_over_the_free_atom_eV": {"r²SCAN+rVV10": 1.33, "HSE06+rVV10": 0.98, "rev-vdW-DF2": 1.69, "RPBE": 2.32}, "deepest_minimum_over_the_solid_metal_eV": {"r²SCAN+rVV10": 0.56}, "top_over_the_solid_metal_eV": {"r²SCAN+rVV10": 3.98}, "deepest_minimum_over_an_adatom_on_the_perfect_sheet_eV": {"r²SCAN+rVV10": -0.82, "HSE06+rVV10": -0.92, "rev-vdW-DF2": -0.68, "RPBE": -0.48}, "top_over_an_adatom_on_the_perfect_sheet_eV": {"r²SCAN+rVV10": 2.6, "HSE06+rVV10": 2.43, "rev-vdW-DF2": 2.84, "RPBE": 2.92}}, "agreement": {"barrier_from_above": "The 4 functionals span 0.17 eV (5% of r²SCAN+rVV10's value), and agree on the sign.", "binding_energy": "The 4 functionals span 1.29 eV (62% of r²SCAN+rVV10's value), and agree on the sign.", "top_over_the_free_atom": "The 4 functionals span 1.34 eV (101% of r²SCAN+rVV10's value), and agree on the sign."}, "rates": {"about": "log₁₀ of the passages a second of an atom at the upper landing, by Arrhenius's law with an assumed, and not calculated, attempt frequency of 10¹³ per second. It leaves out getting away on the far side, and the atom's leaving by easier ways.", "at_100_C": {"r²SCAN+rVV10": -33.2, "HSE06+rVV10": -32.2, "rev-vdW-DF2": -34.5, "RPBE": -32.9, "spread_in_decades": 2.3}, "at_400_C": {"r²SCAN+rVV10": -12.6, "HSE06+rVV10": -12.1, "rev-vdW-DF2": -13.4, "RPBE": -12.5, "spread_in_decades": 1.3}}, "landing_from_above": {"height_A": 3.31, "nearest_neighbours_A": {"O": [2.24]}, "guest_hirshfeld_moment_muB": 0.01, "guest_bader_charge_e": 0.72, "largest_move_of_a_sheet_atom_A": 0.13, "cell_moment_muB": {"r²SCAN+rVV10": 1.0, "HSE06+rVV10": 1.0, "rev-vdW-DF2": 1.0, "RPBE": 1.0}, "highest_filled_and_lowest_empty_level_from_the_upper_vacuum_eV": {"r²SCAN+rVV10": [-4.21, -3.82], "HSE06+rVV10": [-4.63, -3.71]}}, "landing_from_below": {"height_A": -4.1, "nearest_neighbours_A": {"Te": [3.11, 3.11, 3.19]}, "guest_hirshfeld_moment_muB": 0.01, "guest_bader_charge_e": 0.54, "largest_move_of_a_sheet_atom_A": 0.15, "cell_moment_muB": {"r²SCAN+rVV10": 1.0, "HSE06+rVV10": 1.0, "rev-vdW-DF2": 1.0, "RPBE": 1.0}, "highest_filled_and_lowest_empty_level_from_the_upper_vacuum_eV": {"r²SCAN+rVV10": [-4.48, -4.02], "HSE06+rVV10": [-4.93, -3.92]}}, "top_of_the_path": {"height_A": -2.4, "nearest_neighbours_A": {"Te": [2.64, 2.64, 2.77], "Mo": [2.97]}, "guest_hirshfeld_moment_muB": 0.03, "guest_bader_charge_e": 0.51, "sheet_bonds_opened": ["Mo–Te from 2.74 to 3.63 Å", "Mo–Te from 2.73 to 4.31 Å"], "largest_move_of_a_sheet_atom_A": 0.88, "cell_moment_muB": {"r²SCAN+rVV10": 1.0, "HSE06+rVV10": 1.0, "rev-vdW-DF2": 1.0, "RPBE": 1.0}, "highest_filled_and_lowest_empty_level_from_the_upper_vacuum_eV": {"r²SCAN+rVV10": [-4.8, -4.18], "HSE06+rVV10": [-5.12, -4.15]}, "energy_of_bending_the_sheet_alone_eV": 4.16}, "path": {"about": "From above to below, in r²SCAN+rVV10, without the finer mesh. Energies count from the landing from above, and the images' include the smearing's entropy.", "steps": [{"minimum_eV": 0.0, "height_A": 3.31, "nearest_neighbours_A": {"O": [2.24]}}, {"hop": "climbed", "top_eV": 2.84, "images_height_A": [3.31, 3.19, 3.18, 2.88, 1.97, 1.43, 0.89, 0.4, 0.12], "images_eV": [0.0, 0.67, 1.84, 1.78, 2.65, 2.84, 2.6, 2.32, 2.25], "images_cell_moment_muB": [1.0, 1.0, 1.0, 1.0, 1.0, 1.0, 1.0, 1.0, 1.0], "its_dips_relaxed": [{"minimum_eV": 1.64, "height_A": 3.15, "nearest_neighbours_A": {"O": [2.3], "Te": [3.18]}}]}, {"minimum_eV": 2.25, "height_A": 0.12, "nearest_neighbours_A": {"Mo": [2.59, 2.77, 2.96], "Te": [2.73, 2.74]}}, {"hop": "climbed", "top_eV": 3.19, "images_height_A": [0.12, -0.21, -0.59, -0.92, -1.09], "images_eV": [2.25, 2.37, 2.72, 3.19, 2.91], "images_cell_moment_muB": [1.0, 1.0, 1.0, 1.0, 1.0]}, {"minimum_eV": 2.91, "height_A": -1.09, "nearest_neighbours_A": {"Te": [2.62, 2.68], "Mo": [2.7, 2.9, 2.95]}}, {"hop": "climbed", "top_eV": 3.38, "images_height_A": [-1.09, -1.45, -1.91, -2.4, -2.87, -3.26, -3.61, -3.83, -4.1], "images_eV": [2.91, 3.07, 3.27, 3.38, 3.19, 2.59, 1.57, 0.78, 0.59], "images_cell_moment_muB": [1.0, 1.0, 1.0, 1.0, 1.0, 1.0, 1.0, 1.0, 1.0]}, {"minimum_eV": 0.59, "height_A": -4.1, "nearest_neighbours_A": {"Te": [3.11, 3.11, 3.19]}}], "crosses_this_far_from_the_axis_A": 2.1, "higher_paths_tops_eV": [3.71]}, "structures": {"about": "Cartesian positions in Å, from r²SCAN+rVV10, of the guest and of 24 of the sheet's atoms about its way.", "cell": [[15.928, 3.065, 0.0], [-10.619, 12.261, 0.0], [0.0, 0.0, 18.0]], "empty": ["Mo -1.58 0.92 -0.10", "O 0.00 0.00 0.85", "Te 0.00 0.00 -2.14", "Mo -3.54 4.06 0.02", "Te -1.72 2.95 1.76", "Te -1.78 3.04 -1.80", "Mo 3.52 -2.03 -0.02", "Mo 1.58 0.91 -0.10", "Te 3.41 0.01 1.76", "Te 3.52 0.02 -1.80", "Mo 0.00 4.06 -0.02", "Te 1.72 2.94 1.76", "Te 1.78 3.03 -1.80", "Mo -3.52 -2.03 -0.02", "Te -1.69 -2.96 1.76", "Te -1.75 -3.06 -1.80", "Mo -5.28 1.04 0.02", "Te -3.40 0.02 1.76", "Te -3.52 0.02 -1.80", "Te -5.29 3.06 1.84", "Te -5.32 3.07 -1.77", "Mo 0.00 -1.82 -0.10", "Te 1.69 -2.96 1.76", "Te 1.74 -3.06 -1.80"], "landing_from_above": ["In -0.29 0.17 3.11", "Mo -1.48 0.87 -0.10", "O 0.10 -0.06 0.91", "Te 0.06 -0.03 -2.13", "Mo -3.62 4.12 0.03", "Te -1.76 2.97 1.72", "Te -1.82 3.04 -1.76", "Mo 3.53 -2.04 -0.03", "Mo 1.66 0.90 -0.10", "Te 3.45 0.00 1.76", "Te 3.56 0.01 -1.82", "Mo 0.01 4.06 -0.01", "Te 1.71 2.94 1.76", "Te 1.77 3.03 -1.80", "Mo -3.51 -2.03 -0.01", "Te -1.69 -2.96 1.76", "Te -1.74 -3.06 -1.80", "Mo -5.38 1.08 0.03", "Te -3.43 0.05 1.72", "Te -3.53 0.07 -1.75", "Te -5.33 3.09 1.86", "Te -5.35 3.09 -1.78", "Mo 0.04 -1.89 -0.10", "Te 1.72 -2.98 1.76", "Te 1.77 -3.09 -1.81"], "landing_from_below": ["In -2.05 1.18 -4.19", "Mo -1.45 0.85 -0.14", "O 0.09 -0.05 0.83", "Te 0.11 -0.06 -2.21", "Mo -3.65 4.13 0.03", "Te -1.76 2.93 1.68", "Te -1.83 3.07 -1.73", "Mo 3.53 -2.03 -0.02", "Mo 1.64 0.90 -0.12", "Te 3.44 0.01 1.76", "Te 3.58 0.01 -1.81", "Mo 0.03 4.07 -0.02", "Te 1.71 2.91 1.75", "Te 1.79 3.03 -1.82", "Mo -3.50 -2.06 -0.02", "Te -1.67 -2.95 1.75", "Te -1.73 -3.07 -1.81", "Mo -5.40 1.10 0.03", "Te -3.41 0.06 1.68", "Te -3.56 0.06 -1.72", "Te -5.34 3.09 1.87", "Te -5.37 3.10 -1.79", "Mo 0.04 -1.87 -0.12", "Te 1.71 -2.97 1.76", "Te 1.77 -3.10 -1.81"], "top_of_the_path": ["In -1.78 0.64 -2.61", "Mo -1.04 1.35 0.18", "O 0.14 -0.12 0.66", "Te 0.67 -0.33 -2.54", "Mo -3.61 4.09 0.07", "Te -1.80 3.18 1.95", "Te -1.78 3.27 -1.73", "Mo 3.57 -2.04 -0.04", "Mo 1.79 0.77 -0.17", "Te 3.45 -0.04 1.81", "Te 3.74 -0.01 -1.86", "Mo -0.08 4.25 0.09", "Te 1.62 2.84 1.72", "Te 1.70 3.05 -1.68", "Mo -3.55 -2.12 -0.22", "Te -1.69 -2.86 1.61", "Te -1.73 -3.12 -1.96", "Mo -5.45 1.07 -0.08", "Te -3.29 0.12 1.35", "Te -4.23 -0.27 -2.22", "Te -5.33 3.00 1.85", "Te -5.36 3.13 -1.79", "Mo 0.07 -1.95 -0.28", "Te 1.68 -2.97 1.68", "Te 1.87 -3.23 -1.84"]}, "run_times": ["relaxation with r²SCAN+rVV10 in our DFT code (3 atoms): 9 s on 8 vCPUs (AMD EPYC).", "starting structures, relaxed by the learned potential PET-MAD-S 1.6 (63 atoms): 37 s on 4 vCPUs (AMD EPYC).", "r²SCAN+rVV10 relaxations in our DFT code, with searches for lower electronic states, 17 runs (63 to 64 atoms): 151 to 3,344 s each on 16 vCPUs (AMD EPYC, AMD EPYC 9755, Intel Xeon).", "a search for resting places and paths, by the learned potential PET-MAD-S 1.6 (64 atoms): 1,146 s on 8 vCPUs (AMD EPYC).", "r²SCAN+rVV10 climbing elastic band in our DFT code, with a search for lower electronic states at its top, 7 runs (64 atoms): 1,828 to 7,344 s each on 16 vCPUs (AMD EPYC, Intel Xeon).", "single points in our DFT code, with searches for lower electronic states, by r²SCAN+rVV10, rev-vdW-DF2, RPBE, 5 runs (1 to 64 atoms): 516 to 1,605 s each on 16 vCPUs (AMD EPYC, Intel Xeon).", "HSE06+rVV10 single point in our DFT code, started from r²SCAN+rVV10's, with searches for lower electronic states, 3 runs (64 atoms): 77 to 134 s each on one H100.", "single points in our DFT code, with searches for lower electronic states, by r²SCAN+rVV10 (63 atoms): 288 s on 16 vCPUs (AMD EPYC).", "HSE06+rVV10 single point in our DFT code, started from r²SCAN+rVV10's, with searches for lower electronic states, 2 runs (1 to 63 atoms): 26 to 50 s each on one H200.", "r²SCAN+rVV10 relaxation of the solid metal in our DFT code (1 atoms): 36 s on 8 vCPUs (Intel Xeon)."]}